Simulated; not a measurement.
{"formula": "RhSi3P3", "space_group": "P2_1", "property": "band gap under pressure", "method": {"name": "r²SCAN, from cells of slightly less and more volume with the shape and atoms relaxed, at 0 K", "program": "dft", "known_error": "In our tests of r²SCAN on nine mostly stiff crystals without moments, the gap's dE/d ln V was on average 1.0 eV from the measured one and its dE/dP 7 meV per GPa, though a soft crystal's error per GPa can be many times that."}, "notes": ["The remaining notes are on the crystal's structure and ground state.", "The gap in r²SCAN is typically 20 to 30% too narrow, by our tests."], "caution": "The crystal's structure or ground state is in some doubt; see the notes after the results.", "values": {"gap_slope_with_pressure_meV_per_GPa": 9.0, "gap_slope_with_log_volume_eV": -1.19, "least_direct_gap_slope_with_log_volume_eV": -1.62, "hydrostatic_bulk_modulus_GPa": 132}, "structure": {"cell": {"a": 6.065, "b": 5.865, "c": 13.061, "beta": 90.02}, "sites": [["Rh", "2a", 0.012, 0, 0.3795], ["Rh", "2a", 0.4849, 0.0705, 0.8796], ["Si", "2a", 0.0626, 0.531, 0.9299], ["Si", "2a", 0.0849, 0.3751, 0.4515], ["Si", "2a", 0.1604, 0.5019, 0.1821], ["Si", "2a", 0.3739, 0.9655, 0.715], ["Si", "2a", 0.3719, 0.9456, 0.4279], ["Si", "2a", 0.4683, 0.9487, 0.1727], ["P", "2a", 0.0305, 0.1123, 0.6747], ["P", "2a", 0.1133, 0.1436, 0.9267], ["P", "2a", 0.1304, 0.1136, 0.2111], ["P", "2a", 0.3589, 0.5785, 0.6814], ["P", "2a", 0.4034, 0.6869, 0.9476], ["P", "2a", 0.4386, 0.5535, 0.4301]], "relaxed_in": "r²SCAN", "starting_structure": "a guess, made by putting other elements into another crystal's structure, and relaxing or resizing it with learned potentials"}, "ground_state": {"method": "r²SCAN", "program": "dft", "energy_above_hull_meV_per_atom": 26, "band_gap_eV": 1.42, "magnetic_order": "none"}, "notes_on_the_results": {"notes": ["With 2% less and more volume (steps of 0.02 in ln V), and the shape and atoms relaxed, the pressure changes by +2.76 and −2.51 GPa, which is a bulk modulus of 132 GPa. Each 1% of volume changes a by 0.34%, b by 0.34% and c by 0.32%, and the angles too.", "The r²SCAN gap changes by +23 meV when squeezed and by −25 meV when stretched, so dE/d ln V is −1.19 eV and dE/dP is 9.0 meV per GPa.", "The least direct gap changes by +31 meV when squeezed and by −34 meV when stretched, so its dE/d ln V is −1.62 eV and its dE/dP is 12.3 meV per GPa.", "The remaining notes are on the crystal's structure and ground state.", "The crystal lies 26 meV per atom above another structure of this formula, one from our own calculations in space group Cm."]}, "run_times": {"this_property": ["r²SCAN relaxation in a fixed cell, 7 runs (28 atoms, 100 k-points): from 31 s (3 steps) to 51 s (5 steps) on 16 vCPUs (AMD EPYC), summing to 5.0 min.", "r²SCAN single point with band energies, 3 runs (28 atoms, bands at 47 k-points): from 17 s to 19 s (both of those: 24 k-points) on 16 vCPUs (AMD EPYC), summing to 53 s.", "Together these used 93 vCPU-minutes."]}}